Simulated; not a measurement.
{"formula": "Zr2NiGeSi", "space_group": "C2/m", "property": "relaxed structure and formation energy", "method": {"name": "r²SCAN", "program": "dft", "known_error": "On alloys and other crystals with few anions or none in our tests, it missed measured formation enthalpies by 0.05 eV per atom and volumes by 1.5% on average. Its competing phases and elements may have used one too. Put on one zero, their energies agreed within 0.13 meV per atom in nine of ten, but about one magnetic run in fifty ended in another state."}, "notes": ["A learned potential took the relaxation's first steps, and DFT finished it. No distortion of lower symmetry was looked for, except any that an order of spins or orbitals brings, so the crystal may be unstable against one.", "The hull is built from a list of measured and predicted phases of these elements, in the same method. Most of those were relaxed by a learned potential and then loosely by DFT, which in a few left the potential's cell as it was.", "In our tests the cohesive energies of 22 transition metals missed by 0.4 eV per atom on average, and a compound carries its elements' errors in proportion.", "The states at the Fermi level are averaged over about 0.1 eV.", "A label such as Zr1 counts that element's sites, in the structure's order.", "Our list of phases has no other structure of this formula, so none was compared."], "structure": {"cell": {"a": 9.887, "b": 3.908, "c": 9.611, "beta": 118.04}, "sites": [["Zr", "4i", -0.0001, 0, 0.3292], ["Zr", "4i", 0.1893, 0, 0.1066], ["Ni", "4i", 0.2768, 0, 0.6391], ["Ge", "4i", 0.4782, 0, 0.1212], ["Si", "4i", 0.3551, 0, 0.4351]], "relaxed_in": "r²SCAN", "before_relaxation": {"source": "a guess, made by putting other elements into another crystal's structure, and relaxing or resizing it with learned potentials", "space_group": "C2/m", "cell": {"a": 9.892, "b": 3.913, "c": 9.594, "beta": 118.11}, "sites": [["Zr", "4i", 0.0003, 0, 0.329], ["Zr", "4i", 0.1888, 0, 0.1042], ["Ni", "4i", 0.2767, 0, 0.6374], ["Ge", "4i", 0.4799, 0, 0.1225], ["Si", "4i", 0.3554, 0, 0.4337]]}}, "values": {"formation_energy_eV_per_atom": -0.917, "energy_above_hull_meV_per_atom": 0, "cohesive_energy_eV_per_atom": 5.83, "band_gap_eV": 0.0, "states_at_fermi_level_per_eV_per_atom": 0.64, "unenhanced_sommerfeld_coefficient_mJ_per_K2_per_mol_of_atoms": 1.51, "density_g_per_cm3": 6.93, "volume_Å3_per_atom": 16.39, "magnetic_order": "none", "dimensions_of_bonding": 3, "is_polar": false, "nearest_neighbours_Å": {"Ni–Si": 2.27, "Ni–Ge": 2.43, "Zr–Ge": 2.73, "Zr–Si": 2.79}, "neighbours": {"Zr1": "2 Ge at 2.73 Å, 5 Si (2 at 2.82, 2 at 2.88 and 1 at 3.16 Å), 4 Ni (2 at 2.86, 1 at 2.89 and 1 at 2.95 Å) and 5 Zr at 3.28 to 3.70 Å", "Zr2": "1 Si at 2.79 Å, 5 Ge (1 at 2.79, 2 at 2.82 and 2 at 2.91 Å), 2 Ni at 3.02 Å and 7 Zr at 3.32 to 3.70 Å", "Ni": "3 Si (2 at 2.27 and 1 at 2.42 Å), 1 Ge at 2.43 Å and 6 Zr at 2.86 to 3.02 Å", "Ge": "1 Ni at 2.43 Å, 1 Ge at 2.56 Å and 7 Zr at 2.73 to 2.91 Å", "Si": "3 Ni (2 at 2.27 and 1 at 2.42 Å), 1 Si at 2.53 Å and 5 Zr (1 at 2.79, 2 at 2.82 and 2 at 2.88 Å)"}, "shortest_distances_of_other_pairs_Å": {"Ni–Ni": 3.15, "Ge–Si": 3.75}, "lowest_mixture_of_other_formulas": [{"formula": "Zr3Ni4Si4", "space_group": "Immm", "share_of_atoms": 0.55, "formation_energy_eV_per_atom": -0.913, "structure_is_from": "Alexandria"}, {"formula": "Zr5Ge4", "space_group": "P4_12_12", "share_of_atoms": 0.45, "formation_energy_eV_per_atom": -0.921, "structure_is_from": "the Materials Project"}], "energy_above_that_mixture_meV_per_atom": 0}, "notes_on_the_results": {"notes": ["The formation energy is relative to ω-Zr (lower in r²SCAN than its usual form), ferromagnetic fcc Ni, diamond Ge and diamond Si.", "The relaxed crystal is itself among the listed phases, one built by analogy with a form of Lu₂NiGeSi.", "No lower state came from starting with parallel or opposed spins."]}, "run_times": {"relaxation_and_ground_state": ["The learned potential PET-OMat, first guess at the structure, which DFT may not use (10 atoms): 7 s on 4 vCPUs (AMD EPYC).", "r²SCAN single point, 3 runs (10 atoms): from 14 s (240 k-points, light settings) to 23 s (64 k-points, spin-polarised) on 4 vCPUs (AMD EPYC), summing to 53 s.", "r²SCAN single point, 9 runs: from 11 s (10 atoms, 240 k-points, spin-polarised, light settings) to 28 s (20 atoms, 120 k-points, spin-polarised, light settings) on 16 vCPUs (AMD EPYC), summing to 2.8 min.", "r²SCAN relaxation (10 atoms, 288 k-points, 6 steps): 16 s on 16 vCPUs (AMD EPYC).", "r²SCAN single point with band energies (10 atoms, 288 k-points, bands at 432 k-points): 17 s on 16 vCPUs (AMD EPYC).", "Together these used 57 vCPU-minutes."]}}